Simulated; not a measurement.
{"material": "amorphous Ge₃₆As₂₉Se₃₅", "family": "infrared chalcogenide glasses", "design": {"base": "Ge", "second": "Se", "second_percent": 35, "third": "As", "third_percent": 29, "fourth": null, "fourth_percent": 0}, "nominal_atomic_percent": {"As": 29.0, "Ge": 36.0, "Se": 35.0}, "method": "One cell of this glass, which learned potentials quenched from the melt and DFT then relaxed. One cell's values scatter about the glass's. The melts were cooled under a load, which was chosen to bring six trial glasses near their measured densities. So fast a quench leaves more disorder than a real glass has, and the composition may really crystallise or unmix. VASP then calculated the cells in r²SCAN+rVV10 at one k-point, without spin. A cell counts as relaxed if no force is over 0.15 eV/Å. A learned potential proposes how the ions follow a strain or a field, and directions in which it slides are pinned. That can leave one cell's modulus a fifth too high. The moduli are Voigt's averages, an upper bound. Neighbours are counted within 0.4 Å of the sum of their covalent radii but not across four-membered rings, and their means are over the atoms. The mean bond length averages each kind of bond's median. The formation energy is from the elements' crystals and molecules, whose runs had their own cutoff and k-meshes, with no correction. The electrons' responses are plain r²SCAN's. The spectrum is of independent electrons on a finer mesh, with the empty bands raised by HSE06's shift. Tauc's line is fitted where α is 100,000 to 400,000 per cm. The index is at 1550 nm, from that spectrum alone. The index leaves out the defects' absorption, below the Tauc gap or under 0.25 eV in r²SCAN. A nearly gapless cell's index can be a fifth from the others'.", "check_against_measurements": {"summary": "Against measurements on chalcogenide films and glasses, this method's mean error, and its root-mean-square error in a change, were: density 3% low and 4% (32 cases, and 1 with no value); Young's modulus 14% low and 20% (32 cases); index 7% high and 11% (18 cases); dielectric constant κ 4% high and 24% (8 cases, and 2 with no value); Tauc gap 22% low and 29% (27 cases). Over amorphous materials of all sorts, they were 1% high and 2% for 50 bond lengths, and 1% high and 13% for 53 coordination numbers. Between like materials the Tauc gap did no better than predicting no change. There were too few cases to judge dielectric constant κ. No formation energy or thermal conductivity was compared.", "properties": {"density": {"bar": "met", "least_change_taken_as_resolved": "10%"}, "Young's modulus": {"bar": "missed, with an error in a change of 20%, against a bar of 13% and 44% for predicting no change", "least_change_taken_as_resolved": "22%"}, "refractive index": {"bar": "missed, with an error in a change of 11%, against a bar of 3.5% and 22% for predicting no change", "least_change_taken_as_resolved": "13%"}, "mean bond length": {"bar": "missed, with an error in a change of 2.7% among films, against a bar of 2% and 22% for predicting no change", "least_change_taken_as_resolved": "4%"}, "mean coordination number": {"bar": "missed, with an error in a change of 13% (15% among films), against a bar of 10% and 69% for predicting no change", "least_change_taken_as_resolved": "17%"}}, "failed": {"Tauc gap, between like materials": "an error in a change of 29%, against a bar of 9% and 24% for predicting no change"}}, "atoms_in_the_cell": {"As": 28, "Ge": 35, "Se": 34}, "density_g_per_cm3": 4.842, "youngs_modulus_gpa": 33.126, "mean_coordination": 3.031, "mean_bond_length_angstrom": 2.453, "formation_energy_ev_per_atom": -0.056, "bulk_modulus_gpa": 25.011, "shear_modulus_gpa": 12.947, "failures": [], "structure_from_the_learned_potential": {"cubic_cell_side_angstrom": 13.559, "positions_angstrom": {"As": [[0.616, 12.101, 7.249], [3.156, 3.395, 2.744], [0.949, 2.104, 5.762], [1.597, 0.603, 3.863], [9.445, 3.285, 9.867], [4.792, 4.616, 5.734], [7.197, 3.137, 10.81], [7.8, 13.433, 13.305], [10.054, 1.26, 11.101], [13.433, 12.676, 4.918], [6.047, 3.298, 0.846], [2.593, 10.736, 6.768], [12.35, 6.562, 5.958], [2.539, 10.05, 13.215], [0.221, 10.066, 9.734], [6.6, 5.547, 10.951], [1.4, 4.577, 4.029], [1.016, 9.044, 6.035], [2.45, 5.253, 6.182], [3.188, 7.33, 9.005], [2.522, 6.6, 11.311], [2.303, 10.874, 10.882], [11.108, 1.547, 3.307], [10.954, 0.207, 7.497], [5.278, 4.322, 3.386], [11.995, 8.968, 11.062], [9.731, 12.027, 2.901], [10.343, 2.18, 13.41]], "Ge": [[9.111, 1.75, 7.963], [8.355, 6.511, 4.588], [6.03, 6.735, 5.533], [4.073, 9.485, 9.855], [1.881, 0.688, 7.613], [4.218, 4.825, 10.975], [9.994, 7.214, 6.375], [5.453, 11.789, 3.804], [2.571, 7.437, 5.025], [13.3, 1.02, 2.082], [6.062, 0.841, 1.192], [10.868, 8.091, 0.929], [8.416, 13.015, 4.83], [3.897, 8.011, 12.767], [12.006, 1.108, 9.616], [0.98, 8.181, 8.341], [11.135, 4.532, 13.366], [8.181, 3.416, 13.047], [10.499, 11.048, 11.502], [1.481, 0.636, 12.131], [4.559, 11.471, 13.477], [12.186, 1.223, 5.556], [3.035, 11.92, 4.562], [2.805, 4.985, 0.786], [0.589, 6.426, 13.252], [1.65, 1.952, 9.853], [5.444, 1.329, 8.615], [10.976, 4.002, 3.502], [9.883, 9.835, 3.957], [8.228, 11.402, 1.101], [6.278, 3.589, 7.522], [7.178, 11.5, 9.76], [13.429, 11.075, 2.979], [6.125, 12.472, 11.771], [7.197, 5.749, 8.562]], "Se": [[2.125, 10.315, 2.94], [5.726, 8.749, 11.434], [13.209, 3.06, 9.054], [9.987, 9.637, 6.328], [3.848, 13.511, 0.975], [13.028, 12.407, 1.051], [6.349, 0.52, 3.583], [5.358, 10.834, 8.378], [0.255, 2.299, 0.15], [12.696, 5.227, 11.733], [9.132, 9.671, 13.256], [5.987, 10.448, 1.685], [7.465, 13.449, 8.233], [11.575, 4.269, 5.798], [4.101, 0.55, 6.717], [4.083, 3.261, 12.844], [13.301, 13.067, 10.746], [12.067, 9.029, 3.124], [4.679, 6.652, 0.954], [4.619, 0.458, 10.777], [6.316, 7.734, 7.646], [8.46, 8.206, 2.921], [9.567, 6.262, 8.536], [12.893, 6.436, 8.292], [12.938, 8.961, 13.246], [7.019, 10.993, 5.324], [8.644, 4.53, 3.259], [9.042, 10.131, 9.663], [9.055, 5.68, 13.1], [8.059, 2.787, 6.111], [3.361, 3.606, 9.119], [12.249, 5.264, 1.854], [1.486, 6.806, 3.004], [4.701, 8.35, 4.428]]}}, "structure_relaxed_by_dft": {"cubic_cell_side_angstrom": 13.594, "positions_angstrom": {"As": [[0.66, 12.058, 7.347], [3.143, 3.342, 2.491], [0.758, 2.128, 5.845], [1.33, 0.586, 3.972], [9.332, 3.258, 9.999], [5.161, 4.563, 5.354], [7.112, 3.054, 11.061], [7.895, 13.442, 13.438], [10.035, 1.308, 11.284], [13.302, 12.588, 4.986], [6.058, 3.094, 0.933], [2.647, 10.794, 6.736], [12.389, 6.564, 6.011], [2.582, 10.235, 13.11], [0.273, 10.133, 9.658], [6.474, 5.457, 10.961], [1.551, 4.523, 3.956], [1.106, 9.085, 5.914], [2.871, 5.222, 5.981], [3.269, 7.419, 8.797], [2.485, 6.707, 11.047], [2.375, 10.996, 10.721], [10.936, 1.52, 3.498], [10.934, 0.133, 7.732], [5.247, 4.547, 2.711], [12.056, 9.077, 11.038], [9.774, 12.019, 2.899], [10.403, 2.234, 13.58]], "Ge": [[9.05, 1.625, 8.149], [8.488, 6.601, 4.652], [6.144, 6.813, 5.449], [4.13, 9.538, 9.755], [1.849, 0.688, 7.604], [4.046, 4.788, 10.896], [10.067, 7.272, 6.503], [5.507, 11.571, 3.858], [2.683, 7.466, 4.918], [13.164, 1.127, 2.196], [6.187, 0.716, 1.426], [11.189, 8.201, 0.732], [8.522, 12.835, 4.971], [3.789, 8.088, 12.62], [12.012, 1.084, 9.824], [1.045, 8.254, 8.225], [11.12, 4.618, 0.035], [8.189, 3.436, 13.312], [10.514, 11.135, 11.52], [1.523, 0.787, 12.259], [4.688, 11.466, 13.53], [12.081, 1.101, 5.7], [3.107, 12.08, 4.543], [2.562, 4.898, 0.56], [0.785, 6.636, 13.121], [1.633, 1.929, 9.836], [5.269, 1.548, 8.857], [10.9, 3.958, 3.719], [10.059, 9.825, 3.902], [8.276, 11.358, 1.105], [6.334, 3.56, 7.378], [7.231, 11.58, 9.787], [13.454, 11.215, 2.89], [6.205, 12.486, 11.867], [7.227, 5.676, 8.535]], "Se": [[2.111, 10.455, 2.917], [5.717, 8.758, 11.375], [13.155, 3.052, 9.227], [10.25, 9.711, 6.272], [3.979, 13.427, 1.147], [12.963, 12.6, 1.032], [6.447, 0.304, 3.818], [5.447, 10.899, 8.343], [0.21, 2.413, 0.289], [12.534, 5.524, 11.973], [9.233, 9.659, 13.261], [6.094, 10.294, 1.621], [7.308, 13.539, 8.309], [11.514, 4.31, 5.996], [4.087, 0.596, 6.817], [3.487, 3.258, 12.582], [13.313, 13.114, 11.006], [12.24, 9.108, 2.987], [4.451, 6.616, 0.746], [4.5, 0.235, 10.989], [6.348, 7.712, 7.615], [8.765, 8.132, 2.854], [9.579, 6.38, 8.68], [13.102, 6.421, 8.308], [13.095, 9.348, 13.171], [7.127, 10.804, 5.361], [8.587, 4.536, 3.465], [9.131, 10.242, 9.633], [8.986, 5.696, 13.345], [8.277, 2.657, 6.19], [3.231, 3.618, 8.959], [12.168, 5.238, 2.148], [1.425, 6.806, 3.015], [4.789, 8.398, 4.296]]}}, "run_times": ["melt and quench on a learned NEP in LAMMPS, and an anneal on PET-MAD-S 1.6, 6 runs (97 to 103 atoms): 1,041 to 1,519 s each on 4 vCPUs (AMD EPYC).", "r²SCAN+rVV10 relaxation in VASP, 6 runs (97 to 103 atoms): 498 to 1,416 s each on 16 vCPUs (AMD EPYC, Intel Xeon).", "r²SCAN response to a field in VASP, 3 runs (97 to 103 atoms): 2,413 to 2,720 s each on 16 vCPUs (AMD EPYC).", "r²SCAN+rVV10 force constants in VASP, 3 runs (97 to 103 atoms): 401 to 650 s each on 16 vCPUs (AMD EPYC).", "r²SCAN+rVV10 elastic constants in VASP, 6 runs (97 to 103 atoms): 612 to 1,636 s each on 16 vCPUs (AMD EPYC, Intel Xeon).", "HSE06 levels in VASP, 4 runs (97 to 103 atoms): 112 to 246 s each on 16 vCPUs (AMD EPYC, Intel Xeon).", "r²SCAN optical spectrum in VASP, 4 runs (97 to 103 atoms): 347 to 657 s each on 16 vCPUs (AMD EPYC, Intel Xeon).", "r²SCAN response to a field in VASP, with no result: 128 s on 16 vCPUs (AMD EPYC)."]}